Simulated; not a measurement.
{"formula": "C13H11NNiO6", "space_group": "P-1", "property": "one free layer's structure and bands, and the energy to peel it off the crystal", "method": {"name": "r²SCAN+rVV10, with HSE06 for the gap that is marked so", "program": "dft", "known_error": "Layers with moments or a Hubbard U are all but untested against measurement, and in our tests of r²SCAN+rVV10 on others its exfoliation energies lay within the wide scatter of measurements for three crystals and 35% under the one measurement for a fourth, the gaps of 11 monolayers were on average a fifth narrower than tunnelling spectra give on a substrate (which itself narrows them), and the ionisation energies of three dichalcogenides were within 0.15 eV of the usual values on a substrate, so that with the narrow gaps their affinities came out 0.4 to 0.6 eV too large, while wide-gap BN's ionisation energy was 1.5 eV too small. Those tests were all without HSE06."}, "notes": ["Energies are for each Å² that the layer has in the crystal.", "The layers touch through hydrogen atoms and may be held by hydrogen bonds, which hold none of the crystals in our tests.", "Here k is in the reciprocal vectors of the layer's cell.", "The layer's values leave out spin–orbit coupling.", "The free layer keeps the order of spins that it has within the crystal, and no other was tried.", "The shortest contact between the crystal's layers is H–O.", "The layer was relaxed with about 14 Å of vacuum between its images, keeping its symmetry, and wasn't tested for distortions or unstable vibrations.", "The space group and the ground state are the bulk crystal's, as are the sizes of the errors in the later notes, though their warnings about the method hold for the layer too.", "The remaining notes are on the crystal's structure and ground state.", "Without a U, the gap in r²SCAN+rVV10 of a compound with moments on an open d shell can be several times too narrow.", "r²SCAN+rVV10 can choose the wrong magnetic order, or give one to a crystal that really has none."], "caution": "Some of these results are doubtful; see the notes after them.", "structure": {"free_layer": {"layer_group_in_its_standard_setting": "p-1", "cell": {"a": 8.931, "b": 10.698, "gamma": 108.75}, "columns": ["element", "x", "y", "height_Å", "moment_within_its_sphere_μB"], "atoms": [["N", 0.5975, 0.8489, -1.295, 0.04], ["N", 0.4025, 0.1511, 1.295, -0.04], ["H", 0.3998, 0.7534, -4.162, 0.0], ["H", 0.638, 0.9238, -3.208, 0.0], ["H", 0.9099, 0.4478, -3.134, 0.0], ["H", 0.2186, 0.5899, -2.604, 0.0], ["H", 0.988, 0.6876, -2.591, 0.0], ["H", 0.8978, 0.0959, -2.444, 0.0], ["H", 0.0177, 0.0395, -1.72, 0.0], ["H", 0.3349, 0.9315, -1.669, 0.0], ["H", 0.4778, 0.0556, -1.274, 0.0], ["H", 0.2565, 0.4073, -1.125, 0.0], ["H", 0.4541, 0.2412, -0.537, 0.0], ["H", 0.5459, 0.7588, 0.537, 0.0], ["H", 0.7435, 0.5927, 1.125, 0.0], ["H", 0.5222, 0.9444, 1.274, 0.0], ["H", 0.6651, 0.0685, 1.669, 0.0], ["H", 0.9823, 0.9605, 1.72, 0.0], ["H", 0.1022, 0.9041, 2.444, 0.0], ["H", 0.012, 0.3124, 2.591, 0.0], ["H", 0.7814, 0.4101, 2.604, 0.0], ["H", 0.0901, 0.5522, 3.134, 0.0], ["H", 0.362, 0.0762, 3.208, 0.0], ["H", 0.6002, 0.2466, 4.162, 0.0], ["Ni", 0.7724, 0.9935, -0.4, 1.65], ["Ni", 0.2276, 0.0065, 0.4, -1.65], ["C", 0.4261, 0.7534, -3.106, 0.0], ["C", 0.5592, 0.8474, -2.593, 0.0], ["C", 0.3262, 0.662, -2.242, 0.0], ["C", 0.873, 0.481, -2.207, 0.0], ["C", 0.9175, 0.6139, -1.902, 0.0], ["C", 0.7737, 0.2432, -1.68, 0.0], ["C", 0.7856, 0.384, -1.315, 0.0], ["C", 0.3639, 0.6656, -0.889, 0.0], ["C", 0.8739, 0.6545, -0.68, 0.0], ["C", 0.5052, 0.7579, -0.482, 0.0], ["C", 0.9337, 0.7966, -0.283, 0.0], ["C", 0.2195, 0.4396, -0.19, 0.0], ["C", 0.7356, 0.4256, -0.103, 0.0], ["C", 0.2644, 0.5744, 0.103, 0.0], ["C", 0.7805, 0.5604, 0.19, 0.0], ["C", 0.0663, 0.2034, 0.283, 0.0], ["C", 0.4948, 0.2421, 0.482, 0.0], ["C", 0.1261, 0.3455, 0.68, 0.0], ["C", 0.6361, 0.3344, 0.889, 0.0], ["C", 0.2144, 0.616, 1.315, 0.0], ["C", 0.2263, 0.7568, 1.68, 0.0], ["C", 0.0825, 0.3861, 1.902, 0.0], ["C", 0.127, 0.519, 2.207, 0.0], ["C", 0.6738, 0.338, 2.242, 0.0], ["C", 0.4408, 0.1526, 2.593, 0.0], ["C", 0.5739, 0.2466, 3.106, 0.0], ["O", 0.8607, 0.231, -2.612, 0.0], ["O", 0.9104, 0.0128, -2.072, 0.03], ["O", 0.3622, 0.0206, -1.337, -0.02], ["O", 0.6844, 0.1454, -1.007, 0.03], ["O", 0.0722, 0.8599, -0.654, -0.02], ["O", 0.1548, 0.157, -0.408, -0.02], ["O", 0.8452, 0.843, 0.408, 0.02], ["O", 0.9278, 0.1401, 0.654, 0.02], ["O", 0.3156, 0.8546, 1.007, -0.03], ["O", 0.6378, 0.9794, 1.337, 0.02], ["O", 0.0896, 0.9872, 2.072, -0.03], ["O", 0.1393, 0.769, 2.612, 0.0]], "relaxed_in": "r²SCAN+rVV10"}, "bulk_crystal": {"cell": {"a": 6.955, "b": 9.358, "c": 10.19, "alpha": 111.49, "beta": 101.48, "gamma": 95.69}, "sites": [["N", "2i", 0.0016, 0.1838, 0.4177], ["H", "2i", 0.0716, 0.5538, 0.7683], ["H", "2i", 0.0812, 0.4015, 0.964], ["H", "2i", 0.153, 0.822, 0.295], ["H", "2i", 0.2358, 0.9101, 0.9687], ["H", "2i", 0.2664, 0.5684, 0.4039], ["H", "2i", 0.2599, 0.6719, 0.0256], ["H", "2i", 0.2996, 0.8112, 0.6255], ["H", "2i", 0.302, 0.188, 0.4823], ["H", "2i", 0.3112, 0.9131, 0.2486], ["H", "2i", 0.3655, 0.9664, 0.8755], ["H", "2i", 0.4595, 0.6485, 0.7192], ["Ni", "2i", 0.0153, 0.9852, 0.7824], ["C", "2i", 0.0509, 0.4483, 0.671], ["C", "2i", 0.1366, 0.6191, 0.4249], ["C", "2i", 0.1559, 0.7528, 0.549], ["C", "2i", 0.1655, 0.2134, 0.0972], ["C", "2i", 0.1803, 0.2458, 0.5121], ["C", "2i", 0.2121, 0.3757, 0.6424], ["C", "2i", 0.2201, 0.4518, 0.0474], ["C", "2i", 0.2957, 0.3632, 0.1221], ["C", "2i", 0.3206, 0.6006, 0.0808], ["C", "2i", 0.39, 0.182, 0.7991], ["C", "2i", 0.4111, 0.4318, 0.7469], ["C", "2i", 0.4808, 0.4214, 0.2238], ["C", "2i", 0.4949, 0.339, 0.8167], ["O", "2i", 0.0206, 0.1562, 0.9848], ["O", "2i", 0.2024, 0.1598, 0.1947], ["O", "2i", 0.2024, 0.1515, 0.7607], ["O", "2i", 0.2105, 0.9255, 0.3068], ["O", "2i", 0.2449, 0.8974, 0.8714], ["O", "2i", 0.4995, 0.0924, 0.8302]], "relaxed_in": "r²SCAN+rVV10", "starting_structure": "a measured one from the Crystallography Open Database"}}, "values": {"exfoliation_energy_meV_per_Å2": null, "layer_band_gap_eV": null, "layer_spacing_in_the_crystal_Å": 5.83, "shortest_contact_between_layers_Å": 1.67}, "ground_state": {"method": "r²SCAN+rVV10", "program": "dft", "energy_above_hull_meV_per_atom": 163, "magnetic_order": "antiferromagnetic"}, "notes_on_the_results": {"notes": ["The state of the free layer is in doubt, since its cell was still changing at our limit on its steps. So the relaxed layer's figures are unreliable, and none is given as a value. Its structure is given as its runs left it.", "The layer changes its shape when it's freed, with atoms moving by up to 1.8 Å.", "The layer's gap comes out indirect, with its valence top at k = (0.5, −0.5) and its conduction bottom at k = (0, 0.5), but by under 0.1 eV, too little for the method to settle.", "In HSE06, by the DFT code, at the same positions and without spin–orbit coupling, the layer's gap is 4.13 eV. The crystal's gap in HSE06 is 4.12 eV.", "Another pattern of opposed spins may be lower in the crystal."]}, "run_times": {"this_property": ["r²SCAN+rVV10 single point, 10 runs (64 atoms, spin-polarised): from 26 s to 84 s (both of those: 30 k-points) on 16 vCPUs (AMD EPYC), summing to 7.5 min.", "r²SCAN+rVV10 relaxation in a fixed cell, 14 runs (64 atoms, spin-polarised): from 95 s (30 k-points, 10 steps) to 4.7 min (6 k-points, cell with vacuum, 25 steps) on 16 vCPUs (AMD EPYC), summing to 39 min.", "r²SCAN+rVV10 single point with band energies, 2 runs (64 atoms, 9 k-points, spin-polarised, cell with vacuum): 4.1 min (bands at 43 k-points) and 5.3 min (bands at 48 k-points) on 16 vCPUs (AMD EPYC).", "HSE06 single point with band energies (64 atoms, 4 k-points, bands at 3 k-points, spin-polarised, cell with vacuum): 2.0 min on 32 vCPUs (AMD EPYC).", "HSE06 single point with band energies (64 atoms, 12 k-points, bands at 3 k-points, spin-polarised): 2.1 min on 16 vCPUs (AMD EPYC).", "Together these used 16 vCPU-hours."]}}